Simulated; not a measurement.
{"molecule": "Rh(EtCp)(C2H4)2", "what": "How (ethylcyclopentadienyl)bis(ethylene)rhodium ionises, takes up an electron and breaks into ions, in the gas", "formula": "C11H17Rh", "ligands": {"EtCp": "ethylcyclopentadienyl", "C2H4": "ethylene"}, "about": "Each species is calculated as one molecule in vacuum, in its lowest form found. Molecules are chosen to fill series, and some have never been made.", "series": ["The ions of Rh(C2H4)2X, in the gas", "The ions of Rh(EtCp)(C2H4)ₙ, in the gas", "Ions by the loss of X from Rh(C2H4)2X, in the gas", "Ions by the loss of EtCp from Rh(EtCp)(C2H4)ₙ, in the gas", "Ions by the loss of C2H4 from Rh(C2H4)2X, in the gas"], "method": {"program": "PySCF 2.15.1, with density fitting. Our own code converges most of its orbitals, by direct minimisation, moves the atoms, and does some of its sums in a faster order.", "structures": "Relaxed in ωB97X-D3(BJ) and def2-TZVP (def2-SVP on C and H past 12 atoms), with core potentials beyond Kr, and with diffuse s and p functions for an anion. Differences of its forces gave the harmonic vibrations. Hirshfeld's charges and spins rest on spherical, spin-restricted Hartree–Fock atoms in their ground configurations, with fractional fillings.", "search": "A neutral's shapes, conformers and spins were searched with the learned potential OrbMol-v2, and then with DFT. Each ion was relaxed in its likely spins, first in def2-SVP, from the neutral's structure, from forms that the potential proposed and, with up to 8 atoms, from stretched and bent ones. It's the lowest form that any start reached, even if its bonds changed. Other isomers weren't searched for, and may lie lower.", "energies": "Differences of single points on those structures, with all electrons and scalar relativity (X2C), in x2c-TZVPPall with diffuse s, p and d functions (on H, x2c-TZVPall with a diffuse s). Each electronic state is the lowest found in ωB97X-D3(BJ), and the other methods start from it. Open shells are unrestricted, and so is a singlet where that was found to lower it. The main method is ωB97M-V, whose VV10 term is added after convergence, and B2GP-PLYP is a double hybrid. Each species has the spin that is lowest in ωB97M-V, unless all three other functionals put another lower. PBE0, and r²SCAN more so, tend to spread a hole or an extra electron too widely, which makes such ions too stable. An anion counts only if it holds its electron, in ωB97M-V and at its own structure, since the energy of one that doesn't depends on the basis.", "shared_terms": "Every method's value includes the same spin–orbit shift, from two-component X2C with Boettger's screening, in a split-valence basis, with 30% exact and 70% non-collinear Slater exchange, whose spin part is scaled where a transition metal's spin would otherwise change. In tests that scaling itself lowered a state by up to 0.14 eV (2% of an ionisation energy), and which states had it isn't recorded. The shift can also miss much of a degenerate level's lowering, which matters most in small radicals of heavy metals. Adiabatic values and thresholds are for 0 K, with the same unscaled zero-point energies. Vertical ones have none. An affinity is positive where the anion lies below the neutral.", "neutrals_whose_search_was_refined_in_PBE0-D3(BJ)_in_dft": ["Rh(EtCp)(C2H4)2", "Rh(C2H4)2", "EtCp", "Rh(EtCp)(C2H4)", "C2H4"]}, "checks_against_measurements": ["On 24 measured vertical ionisation energies of transition metals' compounds (d⁰ and d¹⁰ halides and oxides, metallocenes and two carbonyls), ωB97M-V is off by a mean of 0.22 eV (2.3%), which passes the limit of 5% that was set beforehand, as do its trends. It had no case like this one, so this counts as unchecked.", "On 23 measured adiabatic ionisation energies of transition metals' compounds (small oxides, carbonyls, Cp compounds and three monofluorides), ωB97M-V is off by a mean of 0.22 eV (2.9%), which passes the limit of 5% that was set beforehand, as do its trends. It had no case like this one, so this counts as unchecked.", "On 36 measured adiabatic electron affinities of transition metals' compounds (mostly oxides and carbonyls, with only two halides), ωB97M-V is off by a mean of 0.20 eV (9.8%), which passes the limit of 12% that was set beforehand, as do its trends. It had no case like this one, so this counts as unchecked.", "On 14 measured vertical detachment energies (two thirds of them of metal halides' closed-shell anions), ωB97M-V is off by a mean of 0.13 eV (2.7%), but that is too few to judge. It gave no value for 1 more. Its mean signed error is -2.0%, and its largest is 0.22 eV. Its differences between related molecules are 17% off, and 5 of the 5 that are clearly not zero have the right sign. The other methods' mean errors are PBE0-D3(BJ) 11.1% on 14, r²SCAN-D4 15.0% on 14, B2GP-PLYP-D3(BJ) 5.4% on 14, CCSD(T) 1.2% on 14.", "On 16 measured thresholds of dissociative ionisation (of halomethanes, three hydrides and three carbonyls), ωB97M-V is off by a mean of 0.25 eV (2.1%), which passes the limit of 3% that was set beforehand, as do its trends. It had no case like this one, so this counts as unchecked.", "Vertical affinities and the other thresholds have no check of their own."], "check_of_the_search": "120 of these molecules, of up to 25 atoms, were drawn at random and calculated again from other starts, with twice the search. Of 63 main-group ones, 59 kept their ionisation energies and adiabatic affinity within 0.05 eV (about 0.5% of an ionisation energy), and in 1 a value changed by over 0.2 eV or only one search found the ion. Of 57 with a transition metal, 54 kept their ionisation energies and adiabatic affinity within 0.05 eV (about 0.5% of an ionisation energy), and in none a value changed by over 0.2 eV or only one search found the ion.", "check_in_a_second_code": "Psi4 1.11 repeated ωB97M-V's single points for 56 small molecules drawn at random, from its own first guess and with no search for the electronic state. Of 99 adiabatic ionisation energies and affinities, 88 agree within 0.02 eV (about 0.2% of an ionisation energy, or 1% of an affinity), and 9 differ by over 0.1 eV. In 8 of those Psi4's total energies are the higher, as they would be if it stopped in a higher state. The median difference is 0.3 meV. ", "doubts": ["Some of these results are doubtful; see the notes after them."], "ionisation": {"vertical_ionisation_energy": {"eV": {"ωB97M-V": 7.22, "PBE0-D3(BJ)": 7.12, "r²SCAN-D4": 7.09, "B2GP-PLYP-D3(BJ)": 7.21}, "agreement": "They agree on its sign, and span 0.13 eV (2% of ωB97M-V's).", "of_which_eV": {"spin–orbit": -0.01}}, "adiabatic_ionisation_energy": {"eV": {"ωB97M-V": 6.64, "PBE0-D3(BJ)": 6.67, "r²SCAN-D4": 6.67, "B2GP-PLYP-D3(BJ)": 6.85}, "agreement": "They agree on its sign, and span 0.21 eV (3% of ωB97M-V's).", "of_which_eV": {"zero-point": -0.01, "spin–orbit": -0.01}}, "the_ion's_relaxation_from_the_neutral's_structure_in_ωB97M-V_eV": -0.57, "the_orbital_that_is_emptied_in_ωB97M-V": {"percent_on": {"C 2p": 74, "Rh 4d": 20}, "rms_radius_Å": 2.2, "without_that_electron_it_is_a": "doublet"}}, "attachment": {"adiabatic_electron_affinity": {"eV": {"ωB97M-V": -0.13, "PBE0-D3(BJ)": -0.14, "r²SCAN-D4": -0.02, "B2GP-PLYP-D3(BJ)": -0.25}, "agreement": "They leave its sign open, as one is within 0.05 eV of zero, and span 0.23 eV (177% of ωB97M-V's).", "of_which_eV": {"zero-point": 0.19, "spin–orbit": 0.0}}, "anion's_vertical_detachment_energy": {"eV": {"ωB97M-V": 0.56, "PBE0-D3(BJ)": 0.52, "r²SCAN-D4": 0.51, "B2GP-PLYP-D3(BJ)": 0.45}, "agreement": "They agree on its sign, and span 0.11 eV (20% of ωB97M-V's).", "of_which_eV": {"spin–orbit": 0.0}}, "the_extra_electron's_orbital_in_the_relaxed_anion_in_ωB97M-V": {"percent_on": {"Rh 4d": 47, "C 2p": 46}, "rms_radius_Å": 2.1, "without_that_electron_it_is_a": "singlet"}, "notes": ["At the neutral's structure, Rh(EtCp)(C2H4)2⁻ isn't bound in these calculations, so no vertical affinity is given.", "In ωB97M-V the anion lies above the neutral and a free electron, so it's at best metastable."]}, "breaking": {"a_threshold_is": "The least energy that an electron has to bring, for two parts at rest in their lowest forms. An ion can appear later than that, since no barrier or rate of breaking is calculated, and attachment happens only at the molecule's resonances, which aren't calculated either. A negative threshold means that the step gives out energy. To break a bond into neutrals or an ion pair, an electron usually has to excite the molecule first, which can take several eV more than the energy given. Only the breaks that are listed were calculated, and another, such as one within a ligand or the loss of H2 or HX, may need less.", "breaks": [{"parts": [{"species": "Rh(C2H4)2", "name": "bis(ethylene)rhodium", "spins": {"Rh(C2H4)2": "doublet", "Rh(C2H4)2⁺": "singlet", "Rh(C2H4)2⁻": "singlet"}, "in_ωB97M-V_eV": {"adiabatic ionisation energy": 6.96, "adiabatic electron affinity": 0.9}}, {"species": "EtCp", "name": "ethylcyclopentadienyl radical", "spins": {"EtCp": "doublet", "EtCp⁺": "triplet", "EtCp⁻": "singlet"}, "in_ωB97M-V_eV": {"adiabatic ionisation energy": 7.92, "adiabatic electron affinity": 1.67}}], "thresholds": [{"bond dissociation energy at 0 K": "Rh(EtCp)(C2H4)2 → Rh(C2H4)2 + EtCp", "eV": {"ωB97M-V": 3.35, "PBE0-D3(BJ)": 3.35, "r²SCAN-D4": 3.43, "B2GP-PLYP-D3(BJ)": 3.87}, "agreement": "They agree on its sign, and span 0.52 eV (16% of ωB97M-V's).", "of_which_eV": {"zero-point": -0.23, "spin–orbit": 0.0}}, {"dissociative ionisation": "e⁻ + Rh(EtCp)(C2H4)2 → Rh(C2H4)2⁺ + EtCp + 2 e⁻", "eV": {"ωB97M-V": 10.31, "PBE0-D3(BJ)": 10.23, "r²SCAN-D4": 10.23, "B2GP-PLYP-D3(BJ)": 10.72}, "agreement": "They agree on its sign, and span 0.49 eV (5% of ωB97M-V's).", "of_which_eV": {"zero-point": -0.15, "spin–orbit": 0.0}, "dissociation_energy_of_Rh(EtCp)(C2H4)2⁺_into_these_in_ωB97M-V_eV": 3.67}, {"dissociative ionisation": "e⁻ + Rh(EtCp)(C2H4)2 → Rh(C2H4)2 + EtCp⁺ + 2 e⁻", "eV": {"ωB97M-V": 11.27, "PBE0-D3(BJ)": 11.17, "r²SCAN-D4": 11.19, "B2GP-PLYP-D3(BJ)": 11.67}, "agreement": "They agree on its sign, and span 0.50 eV (4% of ωB97M-V's).", "of_which_eV": {"zero-point": -0.2, "spin–orbit": 0.0}, "dissociation_energy_of_Rh(EtCp)(C2H4)2⁺_into_these_in_ωB97M-V_eV": 4.64}, {"dissociative attachment": "e⁻ + Rh(EtCp)(C2H4)2 → Rh(C2H4)2⁻ + EtCp", "eV": {"ωB97M-V": 2.45, "PBE0-D3(BJ)": 2.36, "r²SCAN-D4": 2.27, "B2GP-PLYP-D3(BJ)": 2.56}, "agreement": "They agree on its sign, and span 0.29 eV (12% of ωB97M-V's).", "of_which_eV": {"zero-point": -0.3, "spin–orbit": 0.0}, "dissociation_energy_of_Rh(EtCp)(C2H4)2⁻_into_these_in_ωB97M-V_eV": 2.32}, {"dissociative attachment": "e⁻ + Rh(EtCp)(C2H4)2 → Rh(C2H4)2 + EtCp⁻", "eV": {"ωB97M-V": 1.68, "PBE0-D3(BJ)": 1.74, "r²SCAN-D4": 1.86, "B2GP-PLYP-D3(BJ)": 2.14}, "agreement": "They agree on its sign, and span 0.46 eV (27% of ωB97M-V's).", "of_which_eV": {"zero-point": -0.25, "spin–orbit": 0.0}, "dissociation_energy_of_Rh(EtCp)(C2H4)2⁻_into_these_in_ωB97M-V_eV": 1.56}, {"ion pair": "e⁻ + Rh(EtCp)(C2H4)2 → Rh(C2H4)2⁺ + EtCp⁻ + e⁻", "eV": {"ωB97M-V": 8.64, "PBE0-D3(BJ)": 8.62, "r²SCAN-D4": 8.65, "B2GP-PLYP-D3(BJ)": 8.99}, "agreement": "They agree on its sign, and span 0.37 eV (4% of ωB97M-V's).", "of_which_eV": {"zero-point": -0.18, "spin–orbit": 0.0}}]}, {"parts": [{"species": "Rh(EtCp)(C2H4)", "name": "(ethylcyclopentadienyl)(ethylene)rhodium", "spins": {"Rh(EtCp)(C2H4)": "singlet", "Rh(EtCp)(C2H4)⁺": "doublet", "Rh(EtCp)(C2H4)⁻": "doublet"}, "in_ωB97M-V_eV": {"adiabatic ionisation energy": 6.43, "adiabatic electron affinity": 1.0}}, {"species": "C2H4", "name": "ethylene", "spins": {"C2H4": "singlet", "C2H4⁺": "doublet"}, "in_ωB97M-V_eV": {"adiabatic ionisation energy": 10.23}, "notes": ["No form of C2H4⁻ was found that holds its electron and lies less than 1 eV above C2H4, in ωB97X-D3(BJ) and without zero-point energy."]}], "thresholds": [{"bond dissociation energy at 0 K": "Rh(EtCp)(C2H4)2 → Rh(EtCp)(C2H4) + C2H4", "eV": {"ωB97M-V": 1.57, "PBE0-D3(BJ)": 1.71, "r²SCAN-D4": 1.79, "B2GP-PLYP-D3(BJ)": 1.83}, "agreement": "They agree on its sign, and span 0.26 eV (17% of ωB97M-V's).", "of_which_eV": {"zero-point": -0.15, "spin–orbit": -0.01}}, {"dissociative ionisation": "e⁻ + Rh(EtCp)(C2H4)2 → Rh(EtCp)(C2H4)⁺ + C2H4 + 2 e⁻", "eV": {"ωB97M-V": 8.0, "PBE0-D3(BJ)": 8.11, "r²SCAN-D4": 8.19, "B2GP-PLYP-D3(BJ)": 8.36}, "agreement": "They agree on its sign, and span 0.36 eV (4% of ωB97M-V's).", "of_which_eV": {"zero-point": -0.13, "spin–orbit": -0.01}, "dissociation_energy_of_Rh(EtCp)(C2H4)2⁺_into_these_in_ωB97M-V_eV": 1.36}, {"dissociative ionisation": "e⁻ + Rh(EtCp)(C2H4)2 → Rh(EtCp)(C2H4) + C2H4⁺ + 2 e⁻", "eV": {"ωB97M-V": 11.8, "PBE0-D3(BJ)": 11.92, "r²SCAN-D4": 11.96, "B2GP-PLYP-D3(BJ)": 12.11}, "agreement": "They agree on its sign, and span 0.31 eV (3% of ωB97M-V's).", "of_which_eV": {"zero-point": -0.21, "spin–orbit": -0.01}, "dissociation_energy_of_Rh(EtCp)(C2H4)2⁺_into_these_in_ωB97M-V_eV": 5.16}, {"dissociative attachment": "e⁻ + Rh(EtCp)(C2H4)2 → Rh(EtCp)(C2H4)⁻ + C2H4", "eV": {"ωB97M-V": 0.56, "PBE0-D3(BJ)": 0.75, "r²SCAN-D4": 0.79, "B2GP-PLYP-D3(BJ)": 0.96}, "agreement": "They agree on its sign, and span 0.40 eV (71% of ωB97M-V's).", "of_which_eV": {"zero-point": -0.25, "spin–orbit": -0.01}, "dissociation_energy_of_Rh(EtCp)(C2H4)2⁻_into_these_in_ωB97M-V_eV": 0.43}, {"ion pair": "e⁻ + Rh(EtCp)(C2H4)2 → Rh(EtCp)(C2H4)⁻ + C2H4⁺ + e⁻", "eV": {"ωB97M-V": 10.8, "PBE0-D3(BJ)": 10.96, "r²SCAN-D4": 10.95, "B2GP-PLYP-D3(BJ)": 11.24}, "agreement": "They agree on its sign, and span 0.44 eV (4% of ωB97M-V's).", "of_which_eV": {"zero-point": -0.32, "spin–orbit": -0.01}}]}], "notes": ["In ωB97M-V the lowest dissociative ionisation here is e⁻ + Rh(EtCp)(C2H4)2 → Rh(EtCp)(C2H4)⁺ + C2H4 + 2 e⁻, at 8.00 eV. It's the lowest in the other methods too.", "In ωB97M-V the lowest dissociative attachment here is e⁻ + Rh(EtCp)(C2H4)2 → Rh(EtCp)(C2H4)⁻ + C2H4, at 0.56 eV. It's the lowest in the other methods too."]}, "structures": [{"species": "Rh(EtCp)(C2H4)2", "spin": "singlet", "in_ωB97X-D3(BJ)": {"parts": [{"part": "Rh", "count": 1, "Hirshfeld_charge_e": 0.36}, {"part": "EtCp", "count": 1, "distances_Å": {"Rh–C": [2.195, 2.215, 2.243, 2.268, 2.28]}, "Hirshfeld_charge_e": -0.09}, {"part": "C2H4", "count": 2, "distances_Å": {"Rh–C": [2.103, 2.104]}, "Hirshfeld_charge_e": -0.14}], "angles_degrees": {"C2H4–Rh–C2H4": [96], "C2H4–Rh–EtCp": [132]}, "zero_point_energy_eV": 6.863, "atoms_Å": "Rh 0.000 0.000 0.000; C 0.979 -2.023 0.307; C -0.386 -2.247 0.012; C -1.401 -2.963 0.861; C -1.130 -2.876 2.361; C -0.635 -1.682 -1.294; C 0.582 -1.168 -1.824; C 1.566 -1.314 -0.799; H 1.495 -2.307 1.223; H -1.436 -4.022 0.548; H -2.399 -2.553 0.633; H -1.073 -1.824 2.683; H -0.176 -3.360 2.624; H -1.925 -3.377 2.936; H -1.598 -1.706 -1.806; H 0.725 -0.715 -2.803; H 2.610 -1.006 -0.868; C -1.766 0.607 0.970; C -1.693 1.210 -0.309; H -2.418 -0.260 1.125; H -1.600 1.208 1.868; H -1.465 2.275 -0.398; H -2.288 0.811 -1.137; C 1.100 1.166 1.364; C 1.163 1.752 0.078; H 1.950 0.587 1.740; H 0.490 1.627 2.146; H 2.061 1.629 -0.537; H 0.599 2.664 -0.136"}}, {"species": "Rh(EtCp)(C2H4)2⁺", "spin": "doublet", "⟨S²⟩_in_ωB97M-V": 0.75, "starts_relaxed": {"by the learned potential": 38, "by DFT": 3}, "in_ωB97X-D3(BJ)": {"parts": [{"part": "Rh", "count": 1, "Hirshfeld_charge_e": 0.42, "Hirshfeld_spin": 0.51}, {"part": "EtCp", "count": 1, "distances_Å": {"Rh–C": [2.166, 2.172, 2.223, 2.225, 2.234]}, "Hirshfeld_charge_e": 0.32, "Hirshfeld_spin": 0.31}, {"part": "C2H4", "count": 1, "distances_Å": {"Rh–C": [2.231, 2.26]}, "Hirshfeld_charge_e": 0.14, "Hirshfeld_spin": 0.08}, {"part": "C2H4", "count": 1, "distances_Å": {"Rh–C": [2.217, 2.236]}, "Hirshfeld_charge_e": 0.12, "Hirshfeld_spin": 0.09}], "angles_degrees": {"C2H4–Rh–C2H4": [96], "C2H4–Rh–EtCp": [130, 131]}, "zero_point_energy_eV": 6.852, "atoms_Å": "Rh 0.000 0.000 0.000; C 1.313 -1.720 0.184; C -0.022 -2.231 0.114; C -0.735 -3.017 1.174; C -2.134 -2.492 1.499; C -0.567 -1.761 -1.126; C 0.479 -1.102 -1.871; C 1.636 -1.072 -1.061; H 2.003 -1.877 1.014; H -0.111 -3.034 2.080; H -0.798 -4.063 0.824; H -2.790 -2.498 0.615; H -2.087 -1.461 1.888; H -2.612 -3.117 2.267; H -1.575 -1.955 -1.491; H 0.387 -0.684 -2.873; H 2.593 -0.622 -1.322; C -1.271 1.405 -1.232; C -1.808 1.306 0.031; H -0.638 2.249 -1.520; H -1.669 0.803 -2.052; H -2.633 0.615 0.234; H -1.634 2.087 0.777; C 0.829 1.029 1.781; C 1.260 1.722 0.668; H 1.488 0.320 2.289; H -0.046 1.363 2.348; H 2.267 1.572 0.269; H 0.745 2.627 0.335"}}, {"species": "Rh(EtCp)(C2H4)2⁻", "spin": "doublet", "⟨S²⟩_in_ωB97M-V": 0.76, "starts_relaxed": {"by the learned potential": 34, "by DFT": 3}, "in_ωB97X-D3(BJ)": {"parts": [{"part": "Rh", "count": 1, "Hirshfeld_charge_e": 0.33, "Hirshfeld_spin": 0.66}, {"part": "EtCp", "count": 1, "distances_Å": {"Rh–C": [2.35, 2.424, 2.487, 2.615, 2.686]}, "Hirshfeld_charge_e": -0.6, "Hirshfeld_spin": 0.19}, {"part": "C2H4", "count": 2, "distances_Å": {"Rh–C": [2.079, 2.16]}, "Hirshfeld_charge_e": -0.36, "Hirshfeld_spin": 0.08}], "angles_degrees": {"C2H4–Rh–C2H4": [101], "C2H4–Rh–EtCp": [129, 130]}, "zero_point_energy_eV": 6.668, "atoms_Å": "Rh 0.000 0.000 0.000; C 1.245 -2.298 -0.090; C -0.179 -2.415 -0.092; C -1.034 -3.091 0.951; C -0.701 -2.675 2.386; C -0.647 -1.839 -1.313; C 0.480 -1.344 -2.037; C 1.652 -1.674 -1.297; H 1.909 -2.628 0.713; H -0.949 -4.192 0.860; H -2.090 -2.847 0.742; H -0.813 -1.584 2.488; H 0.343 -2.925 2.639; H -1.355 -3.181 3.118; H -1.689 -1.802 -1.637; H 0.451 -0.854 -3.012; H 2.674 -1.389 -1.557; C -2.008 0.465 0.646; C -1.504 1.402 -0.303; H -2.729 -0.298 0.327; H -2.082 0.741 1.706; H -1.219 2.411 0.031; H -1.873 1.377 -1.338; C 0.842 1.095 1.552; C 1.539 1.463 0.364; H 1.332 0.444 2.290; H 0.132 1.803 2.003; H 2.538 1.052 0.170; H 1.342 2.431 -0.114"}}], "notes_on_the_results": {"doubts": ["The methods disagree on the spin of Rh(C2H4)2⁺: the triplet is lower in ωB97M-V, by up to 0.07 eV. The relaxed Rh(C2H4)2⁺ is taken as the singlet in every method.", "The methods disagree on the spin of EtCp⁺: the singlet is lower in ωB97M-V, by up to 0.08 eV. The relaxed EtCp⁺ is taken as the triplet in every method."]}, "run_times": ["ωB97X-D3(BJ) relaxations of a neutral species, with its vibrations, and its single points in four functionals and with spin–orbit coupling, and its ions at that structure, its Hartree–Fock orbitals and its dipole in small fields, in PySCF, 2 runs (23 to 29 atoms): 1,389 to 1,588 s each on 16 vCPUs (AMD EPYC, Intel Xeon).", "search over the ions' shapes, conformers and spins, with the learned potential OrbMol-v2, 5 runs (6 to 29 atoms): 25 to 559 s each on 4 vCPUs (AMD EPYC).", "ωB97X-D3(BJ) relaxations of a cation, with its vibrations, and its single points in four functionals and with spin–orbit coupling, in PySCF, 2 runs (23 to 29 atoms): 1,599 to 2,386 s each on 16 vCPUs (AMD EPYC).", "ωB97X-D3(BJ) relaxations of an anion, with its vibrations, and its single points in four functionals and with spin–orbit coupling, in PySCF, 2 runs (23 to 29 atoms): 2,648 to 3,056 s each on 16 vCPUs (AMD EPYC, Intel Xeon).", "ωB97X-D3(BJ) relaxations of a neutral species, with its vibrations, and its single points in four functionals and with spin–orbit coupling, and its ions at that structure, its Hartree–Fock orbitals and its dipole in small fields, in PySCF, 2 runs (13 to 16 atoms): 599 to 939 s each on 8 vCPUs (AMD EPYC).", "ωB97X-D3(BJ) relaxations of a cation, with its vibrations, and its single points in four functionals and with spin–orbit coupling, in PySCF, 2 runs (13 to 16 atoms): 370 to 622 s each on 8 vCPUs (AMD EPYC, Intel Xeon).", "ωB97X-D3(BJ) relaxations of an anion, with its vibrations, and its single points in four functionals and with spin–orbit coupling, in PySCF, 2 runs (13 to 16 atoms): 382 to 391 s each on 8 vCPUs (AMD EPYC, Intel Xeon).", "ωB97X-D3(BJ) relaxations of a neutral species, with its vibrations, and its single points in four functionals and with spin–orbit coupling, and its ions at that structure, its Hartree–Fock orbitals and its dipole in small fields, in PySCF (6 atoms): 58 s on 4 vCPUs (AMD EPYC).", "ωB97X-D3(BJ) relaxations of a cation, with its vibrations, and its single points in four functionals and with spin–orbit coupling, in PySCF (6 atoms): 63 s on 4 vCPUs (AMD EPYC).", "ωB97X-D3(BJ) relaxations of an anion, in PySCF (6 atoms): 246 s on 4 vCPUs (Intel Xeon)."]}